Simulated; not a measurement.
{"formula": "Sc4ZnGa3", "space_group": "Pmm2", "property": "relaxed structure and formation energy", "method": {"name": "r²SCAN", "program": "dft", "known_error": "On alloys and other crystals with few anions or none in our tests, it missed measured formation enthalpies by 0.05 eV per atom and volumes by 1.5% on average. Its competing phases and elements may have used any of our builds. Put on one zero, their energies agreed within 0.13 meV per atom in nine of ten, but about one magnetic run in fifty ended in another state."}, "notes": ["DFT took every step of the relaxation. No distortion of lower symmetry was looked for, except any that an order of spins or orbitals brings, so the crystal may be unstable against one.", "The hull is built from a list of measured and predicted phases of these elements, in the same method. Most of those were relaxed by a learned potential and then loosely by DFT, which in a few left the potential's cell as it was.", "In our tests the cohesive energies of 22 transition metals missed by 0.4 eV per atom on average, and a compound carries its elements' errors in proportion.", "The states at the Fermi level are averaged over about 0.1 eV.", "A label such as Sc1 counts that element's sites, in the structure's order.", "The formation energy is relative to hcp Sc (ferromagnetic in r²SCAN, unlike the real metal; the moments lower that metal by about 40 meV per Sc atom), hcp Zn and α-Ga."], "caution": "Some of these results are doubtful; see the notes after them.", "values": {"formation_energy_eV_per_atom": -0.589, "energy_above_hull_meV_per_atom": 44, "cohesive_energy_eV_per_atom": 3.85, "band_gap_eV": 0.0, "states_at_fermi_level_per_eV_per_atom": 0.66, "unenhanced_sommerfeld_coefficient_mJ_per_K2_per_mol_of_atoms": 1.55, "density_g_per_cm3": 4.86, "volume_Å3_per_atom": 19.41, "magnetic_order": "ferromagnetic", "kind_of_order_is_decided_in_this_method": false, "net_moment_μB_per_formula_unit": 1.36, "dimensions_of_bonding": 3, "is_polar": true, "nearest_neighbours_Å": {"Zn–Ga": 2.58, "Ga–Ga": 2.6, "Sc–Ga": 2.84, "Sc–Zn": 2.84}, "neighbours": {"Sc1": "6 Ga (4 at 2.84 and 2 at 2.99 Å), 1 Zn at 2.91 Å and 6 Sc (4 at 3.44 and 2 at 3.58 Å)", "Sc2": "7 Ga (4 at 2.84, 1 at 2.90 and 2 at 2.99 Å) and 6 Sc (4 at 3.44 and 2 at 3.58 Å)", "Sc3": "5 Ga (4 at 2.84 and 1 at 2.90 Å), 2 Zn at 2.96 Å and 6 Sc (4 at 3.44 and 2 at 3.58 Å)", "Sc4": "4 Zn at 2.84 Å, 3 Ga (1 at 2.91 and 2 at 2.96 Å) and 6 Sc (4 at 3.44 and 2 at 3.58 Å)", "Zn": "2 Ga at 2.58 Å and 7 Sc (4 at 2.84, 1 at 2.91 and 2 at 2.96 Å)", "Ga1": "2 Zn at 2.58 Å and 7 Sc (4 at 2.84, 1 at 2.90 and 2 at 2.96 Å)", "Ga2 and Ga3": "2 Ga at 2.60 Å and 7 Sc at 2.84 to 2.99 Å"}, "shortest_distances_of_other_pairs_Å": {"Zn–Zn": 3.58}, "lowest_mixture_of_other_formulas": [{"formula": "Sc3Ga2", "space_group": "I4/mcm", "share_of_atoms": 0.625, "formation_energy_eV_per_atom": -0.643, "structure_is_from": "the Materials Project"}, {"formula": "ScZnGa", "space_group": "P6_3mc", "share_of_atoms": 0.375, "formation_energy_eV_per_atom": -0.617, "structure_is_from": "our own calculations"}], "energy_above_that_mixture_meV_per_atom": 44}, "structure": {"cell": {"a": 3.575, "b": 4.111, "c": 10.563}, "sites": [["Sc", "1a", 0, 0, 0], ["Sc", "1b", 0, 0.5, 0.3025], ["Sc", "1c", 0.5, 0, 0.5019], ["Sc", "1d", 0.5, 0.5, 0.8005], ["Zn", "1a", 0, 0, 0.7249], ["Ga", "1b", 0, 0.5, 0.5766], ["Ga", "1c", 0.5, 0, 0.2273], ["Ga", "1d", 0.5, 0.5, 0.0759]], "relaxed_in": "r²SCAN", "before_relaxation": {"source": "a calculated one from the Alexandria database", "space_group": "Pmm2", "cell": {"a": 3.477, "b": 4.204, "c": 10.705}, "sites": [["Sc", "1a", 0, 0, 0], ["Sc", "1b", 0, 0.5, 0.3083], ["Sc", "1c", 0.5, 0, 0.5004], ["Sc", "1d", 0.5, 0.5, 0.8076], ["Zn", "1a", 0, 0, 0.7285], ["Ga", "1b", 0, 0.5, 0.5792], ["Ga", "1c", 0.5, 0, 0.2317], ["Ga", "1d", 0.5, 0.5, 0.0771]]}}, "notes_on_the_results": {"notes": ["Started from a learned potential's guess instead, DFT relaxes the crystal into another form, which isn't clearly lower.", "Another structure of this formula, one from Alexandria in space group R-3m, lies 13 meV per atom below the crystal. That structure has a formation energy of −0.602 eV per atom and 18.5 Å³ per atom, and is listed with 8 atoms in its primitive cell. On its own mesh of k-points, that structure's gap is zero in r²SCAN.", "The magnetic order is undecided, since the lowest states are too close to rank with confidence. DFT often gives a metal weak moments that the real one lacks, so this one's may not be real."]}, "run_times": {"relaxation_and_ground_state": ["The learned potential PET-MAD, first guess at the structure, which DFT may not use (8 atoms): 13 s on 4 vCPUs (AMD EPYC).", "r²SCAN single point, 23 runs (8 atoms): from 19 s (196 k-points, light settings) to 90 s (200 k-points, spin-polarised, light settings) on 4 vCPUs, summing to 17 min.", "r²SCAN single point, 24 runs (spin-polarised): from 10 s (16 atoms, 120 k-points, light settings) to 56 s (16 atoms, 280 k-points) on 16 vCPUs, summing to 7.2 min.", "r²SCAN relaxation, 4 runs (8 atoms): from 18 s (616 k-points, 5 steps) to 32 s (270 k-points, spin-polarised, 4 steps) on 16 vCPUs, summing to 1.7 min.", "r²SCAN single point with band energies (8 atoms, 560 k-points, bands at 270 k-points, spin-polarised): 53 s on 16 vCPUs (AMD EPYC).", "Together these used 3.8 vCPU-hours."]}}